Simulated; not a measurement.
{"formula": "Lu2O2S", "space_group": "P-3m1", "property": "lattice thermal conductivity", "of": {"temperature_K": 300}, "method": {"name": "the phonons' Boltzmann equation with three-phonon, four-phonon and isotope scattering, and wave-like tunnelling between branches, on forces from r²SCAN", "program": "The DFT code, phono3py 4.13 and FourPhonon 1.3, with our own scripts for the force constants", "known_error": "In our test of r²SCAN near 300 K on 44 crystals that are bonded in three dimensions, it lay typically 13% above single crystals' measured values and 50% above polycrystals', and one in ten was off by a factor of 2."}, "notes": ["The crystal is taken as perfectly ordered, and any mixing of its elements on one kind of site, as in a solid solution, would usually lower the conductivity, and greatly if their masses differ widely.", "The conductivity is a mean over directions, for the perfect lattice as it is at 0 K, whether or not that survives to this temperature.", "The force constants were fitted to the forces in 114 randomly displaced supercells, with Born charges found by perturbation theory with r²SCAN.", "The strongest bonds set the cubic forces' share, which says little of a loosely held atom.", "The carriers' medians are weighted by the heat that each mode carries, and that of the free path needn't be the product of the other two. These medians follow whichever modes still carry the heat, so more scattering can raise them.", "Branches are counted from the lowest at each wavevector.", "The phonons' mesh has 2,601 wavevectors, and a listed mode's share of the heat is that of all its equivalent wavevectors together. The modes nearest Γ also stand for the longer waves that the mesh misses, so their shares, and those of the lowest frequencies, depend on the mesh.", "Tunnelling between branches is in the conductivity, and is left out of the shares of the heat and of the medians.", "The grains' walls are taken to scatter every phonon. The values by axis within one grain have the bulk crystal's tunnelling.", "Wavevectors q are in the reciprocal axes of the conventional cell.", "The remaining notes are on the crystal's structure and ground state.", "The gap in r²SCAN is typically 20 to 30% too narrow, by our tests."], "values": {"conductivity_W_per_m_K": 15, "conductivity_by_axis_W_per_m_K": {"a": 17, "b": 17, "c": 11}, "isotopically_pure_conductivity_W_per_m_K": 15, "conductivity_in_100_nm_grains_W_per_m_K": 8.4, "conductivity_by_axis_within_one_100_nm_grain_W_per_m_K": {"a": 10, "b": 10, "c": 4.8}, "frequency_below_which_heat_is_carried_in_100_nm_grains_cm-1": {"50%": 90, "90%": 188}, "percent_of_heat_by_the_lowest_three_branches_in_100_nm_grains": 69, "lattice_thermal_diffusivity_mm2_per_s": 6.6, "isochoric_heat_capacity_MJ_per_m3_K": 2.27, "heat_carriers": {"median_free_path_nm": 55, "median_speed_km_per_s": 2.5, "median_lifetime_ps": 23, "percent_of_heat_capacity_that_carries_half_the_heat": 1.9}, "frequency_below_which_heat_is_carried_cm-1": {"50%": 69, "90%": 148}, "percent_of_heat_by_frequency_cm-1": {"0 to 25": 9, "25 to 50": 24, "50 to 75": 22, "75 to 100": 20, "100 to 125": 10, "125 to 150": 5, "150 to 175": 3, "175 to 200": 1, "200 to 225": 1, "over 225": 5}, "percent_of_heat_by_branch": {"1": 26, "2": 24, "3": 32, "4": 6, "5": 6, "6": 2, "7 to 15": 5}, "modes_that_carry_the_most_heat": [{"branch": 3, "at": "q = (1/17, 0, 0)", "equivalent_wavevectors": 6, "frequency_cm-1": 31, "speed_km_per_s": 5.1, "lifetime_ps": 150, "percent_of_heat": 5.9}, {"branch": 3, "at": "q = (0, 0, 1/9)", "equivalent_wavevectors": 2, "frequency_cm-1": 29, "speed_km_per_s": 5.0, "lifetime_ps": 380, "percent_of_heat": 4.9}, {"branch": 1, "at": "q = (1/17, 0, 0)", "equivalent_wavevectors": 6, "frequency_cm-1": 17, "speed_km_per_s": 2.7, "lifetime_ps": 240, "percent_of_heat": 2.8}, {"branch": 3, "at": "q = (1/17, 0, 1/9)", "equivalent_wavevectors": 6, "frequency_cm-1": 44, "speed_km_per_s": 5.0, "lifetime_ps": 70, "percent_of_heat": 2.3}, {"branch": 1, "at": "q = (0, 1/17, 1/9)", "equivalent_wavevectors": 6, "frequency_cm-1": 24, "speed_km_per_s": 2.9, "lifetime_ps": 200, "percent_of_heat": 2.3}, {"branch": 3, "at": "q = (1/17, 1/17, 1/9)", "equivalent_wavevectors": 12, "frequency_cm-1": 60, "speed_km_per_s": 4.6, "lifetime_ps": 37, "percent_of_heat": 1.7}, {"branch": 2, "at": "q = (1/17, 0, 1/9)", "equivalent_wavevectors": 6, "frequency_cm-1": 25, "speed_km_per_s": 2.9, "lifetime_ps": 140, "percent_of_heat": 1.5}, {"branch": 3, "at": "q = (1/17, 1/17, 0)", "equivalent_wavevectors": 6, "frequency_cm-1": 53, "speed_km_per_s": 4.8, "lifetime_ps": 48, "percent_of_heat": 1.3}], "heat_capacity_weighted_anharmonic_linewidth_percent_of_frequency": 1.1, "cubic_forces_at_classical_thermal_displacements_percent_of_harmonic": 14, "four_phonon_percent_of_heat_carrying_phonons_scattering": 4, "tunnelling_percent_of_conductivity": 1}, "structure": {"cell": {"a": 3.699, "c": 6.479}, "sites": [["Lu", "2d", "1/3", "2/3", 0.283], ["O", "2d", "1/3", "2/3", 0.6294], ["S", "1a", 0, 0, 0]], "relaxed_in": "r²SCAN", "starting_structure": "a calculated one from the Materials Project"}, "ground_state": {"method": "r²SCAN", "program": "dft", "energy_above_hull_meV_per_atom": 0, "magnetic_order": "none"}, "notes_on_the_results": {"notes": ["The conductivity would be 5% higher without four-phonon scattering, and 3% lower in the relaxation-time approximation.", "Our own correction for the longest sound waves, which phono3py's mesh samples poorly, gives 10% of the conductivity.", "By the fitted force constants, the lowest optical mode at Γ is 104 cm⁻¹, moving the atoms mostly perpendicular to c, with 98% of its kinetic energy on Lu; and the lowest mode of the waves that double the cell, at A, is 61 cm⁻¹, moving the atoms mostly perpendicular to c, with 93% of its kinetic energy on Lu.", "A separate calculation of its harmonic spectrum, by frozen waves, found no imaginary mode at its own wavevectors."]}, "run_times": {"this_property": ["Drawing of randomly displaced supercells: 1 s on 4 vCPUs (Intel Xeon).", "r²SCAN single point, 118 runs: from 6 s (20 atoms, 8 k-points) to 35 s (30 atoms, 18 k-points) on 4 vCPUs (AMD EPYC), summing to 29 min.", "r²SCAN DFPT permittivity and Born charges with their ground state (5 atoms, 144 k-points, further k-points of its own for the field's response): 29 s on 4 vCPUs (AMD EPYC).", "phono3py and FourPhonon, phonon Boltzmann transport with three-phonon scattering and randomly sampled four-phonon processes, after a fit of force constants to given forces (5 atoms, 2,601 three-phonon q-points): 3.7 min on 16 vCPUs (Intel Xeon).", "Together these used 2.9 vCPU-hours."]}}